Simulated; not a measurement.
{"formula": "In2TeSe4", "space_group": "I4/m", "property": "electronic permittivity and Born charges", "method": {"name": "HSE06 perturbation theory, with the ions held, on the structure from r²SCAN+rVV10", "program": "dft", "known_error": "In our tests of HSE06 on 19 crystals without moments, the electronic permittivity was typically 2% from the measured one, and at worst 35% too low."}, "notes": ["The indices and the reflectance, at normal incidence, hold well below the gap and above the vibrations, and the polarisability is by Clausius and Mossotti's relation. A single permittivity is a mean over directions, and the single index and the reflectance follow from the mean electronic permittivity. The principal indices are listed lowest first, and the birefringence is their spread.", "Tensors have x along a and y in the plane of a and b, and a Born tensor is that of the atom at its site's listed position, with a row for each direction of the field.", "The structure's stability wasn't tested in HSE06.", "The values leave out spin–orbit coupling.", "The remaining notes are on the crystal's structure and ground state.", "The gap in r²SCAN+rVV10 is typically 20 to 30% too narrow, by our tests."], "structure": {"cell": {"a": 7.566, "c": 6.967}, "sites": [["In", "4d", 0, 0.5, 0.25], ["Te", "2a", 0, 0, 0], ["Se", "8h", 0.1891, 0.3236, 0]], "relaxed_in": "r²SCAN+rVV10", "starting_structure": "a calculated one from the Alexandria database"}, "values": {"electronic_permittivity": 8.79, "refractive_index": 2.97, "principal_refractive_indices": [2.644, 3.113, 3.113], "birefringence": 0.469, "reflectance_below_the_gap": 0.246, "electronic_polarisability_Å3_per_formula_unit": 34.4, "electronic_permittivity_tensor": [[9.69, 0, 0], [0, 9.69, 0], [0, 0, 6.99]], "born_charges_e": [{"site": "In", "mean": 3.09, "tensor": [[2.78, 1.07, 0], [-1.07, 2.78, 0], [0, 0, 3.71]]}, {"site": "Te", "mean": 3.4, "tensor": [[5.36, -1.34, 0], [1.34, 5.36, 0], [0, 0, -0.52]]}, {"site": "Se", "mean": -2.39, "tensor": [[-1.41, -0.18, 0], [0.22, -4.04, 0], [0, 0, -1.72]]}]}, "ground_state": {"method": "r²SCAN+rVV10", "program": "dft", "energy_above_hull_meV_per_atom": 0, "magnetic_order": "none"}, "run_times": {"this_property": ["HSE06 single point (7 atoms, 3×3×3 k-mesh): 15 s on 16 vCPUs (AMD EPYC).", "HSE06 DFPT permittivity and Born charges with their ground state (7 atoms, 3×3×3 k-mesh, 6×6×6 k-mesh for the field's response in a reduced basis, 2×2×2 k-mesh for the exact exchange in that response): 10 min on 32 vCPUs (AMD EPYC).", "Together these used 5.6 vCPU-hours."]}}